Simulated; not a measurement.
{"formula": "Y3CuAu2", "space_group": "P-3m1", "property": "Bader charges", "method": {"name": "r²SCAN, with Bader's analysis of the density", "program": "our DFT code", "known_error": "In our tests on over 100 crystals, our DFT code's and VASP's mean charges of an element differed by 0.01 e in the median, and by about 0.3 e at most, in perchlorates, where our DFT code's match a calculation with all the electrons."}, "notes": ["Sites are numbered by element in the order of the structure's list, and are given only where an element's atoms differ by 0.05 e or more.", "A Bader charge is not an oxidation state: in a salt it's usually smaller, and in an alloy it also counts how the atoms share the space.", "Our own script averages the atoms' charges, and gives any maximum of the density on a bond between two like atoms of a non-metal or metalloid to those atoms.", "Electrons between the atoms, as in an electride, count as an atom's unless the density has a maximum there.", "The values leave out spin–orbit coupling."], "values": {"mean_charges_e": {"Y": 1.67, "Cu": -1.22, "Au": -1.89}, "charges_of_unlike_sites_e": {"Y1": 1.67, "Y2": 1.64, "Y3": 1.7, "Au1": -2.07, "Au2": -1.76, "Au3": -1.88}, "mean_basin_volumes_Å3": {"Y": 16.0, "Cu": 23.9, "Au": 31.3}}, "structure": {"cell": {"a": 5.017, "c": 12.33}, "sites": [["Y", "2c", 0, 0, 0.2466], ["Y", "2d", "1/3", "2/3", 0.0816], ["Y", "2d", "1/3", "2/3", 0.5853], ["Cu", "2d", "1/3", "2/3", 0.8316], ["Au", "1a", 0, 0, 0], ["Au", "1b", 0, 0, 0.5], ["Au", "2d", "1/3", "2/3", 0.325]], "relaxed_in": "r²SCAN", "starting_structure": "a calculated one from the Alexandria database"}, "ground_state": {"method": "r²SCAN", "program": "our DFT code", "energy_above_hull_meV_per_atom": 34, "magnetic_order": "none"}, "run_times": {"this_property": ["Our DFT code, r²SCAN single point with Bader charges (12 atoms, 400 k-points): 35 s on 4 vCPUs (AMD EPYC)."]}}